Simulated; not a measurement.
{"formula": "Na3SbO3", "space_group": "I-43m", "property": "point defect", "of": {"defect": "N on O's site"}, "method": {"name": "HSE06 supercell at one k-point, with the atoms held where r²SCAN left them after a search in PBEsol, and corrected for its size", "program": "VASP 6.6.1, with our DFT code for the band gap and the permittivities, and pydefect 0.10.1 for the correction"}, "notes": ["Each charge's spin was chosen at a k-point that splits degenerate levels, and in PBEsol unless another came close there, so a higher one may be the true one. Only the nearest neighbours are listed, so longer bonds may be left out.", "The remaining notes are on the crystal's structure and ground state.", "The gap in r²SCAN is typically 20 to 30% too narrow, by our tests."], "caution": "Some of these results are doubtful; see the notes after them.", "values": {"host_band_gap_eV": 4.08, "stable_charges": null, "transition_levels": [{"charges": "+1/0", "above_valence_band_eV": null, "below_conduction_band_eV": null}, {"charges": "0/-1", "above_valence_band_eV": 1.96, "below_conduction_band_eV": 2.13}]}, "structure": {"cell": {"a": 9.465}, "sites": [["Na", "24g", 0.1216, 0.1216, 0.3972], ["Sb", "8c", 0.3547, 0.3547, 0.3547], ["O", "24g", 0.1304, 0.1304, 0.6486]], "relaxed_in": "r²SCAN", "starting_structure": "a calculated one from the Materials Project"}, "ground_state": {"method": "r²SCAN", "program": "our DFT code", "energy_above_hull_meV_per_atom": 0, "magnetic_order": "none"}, "notes_on_the_results": {"notes": ["Charges from +3 to −1 were calculated, in a supercell of 56 atoms whose images lie 9.5 Å apart. There, at one mean-value k-point, away from Γ, VASP relaxed 15 defect structures with PBEsol, and then, with r²SCAN, the best at each charge that the defect held. A relaxation stops, often at its first step in the second functional, once it is predicted to gain under 4 meV more in the first or 8 meV in the second, and that gain is counted. One that runs out of steps may have up to 50 meV left. The size correction (after Kumagai and Oba) uses a static permittivity of 6.5.", "VASP then ran HSE06 on three of the defect's structures and on the perfect cell, with the atoms held. Those are the states that were stable in r²SCAN or might become so, and the hybrid hasn't tested any other charge. The valence-band top is the perfect cell's highest level, moved by r²SCAN's step from its k-point to the true top, and the gap of 4.1 eV is HSE06's by our DFT code. These values leave out spin–orbit coupling, which narrows the ground state's gap by 0.05 eV.", "The study in r²SCAN has these doubts. At a charge of +1, but for the move of the valence-band top to HSE06's, holes are bound hardly more deeply than in the perfect crystal, if at all, and may lie on the host. So that charge isn't counted. Whether a charge more positive than 0 is stable isn't known, since that turns on an energy that this method can't give. The hybrid ran only on its structures, so a level beside a charge of +1 isn't settled here either.", "As the Fermi level rises through the gap, the defect's charge seems to go from +1 to 0, then −1. (+1/0) isn't settled, and came out 0.25 eV above the valence-band top and 3.83 eV below the conduction-band bottom. (0/−1) lies 1.96 eV above the valence-band top and 2.13 eV below the conduction-band bottom.", "Counting from the valence-band top, the study from r²SCAN's energies, in the same gap, has (+1/0) at 0.35 eV; (0/−1) at 1.91 eV. Not all of that study's levels are settled.", "At a charge of −1, it has 1 Sb at 1.95 Å and 5 Na at 2.35 to 2.39 Å, where O had 1 Sb at 1.96 Å and 5 Na at 2.38 to 2.43 Å. At a charge of 0, with one unpaired electron and 70% of the atoms' spin on one N, it has 1 Sb at 1.98 Å and 5 Na at 2.41 to 2.46 Å, where O had 1 Sb at 1.96 Å and 5 Na at 2.38 to 2.43 Å. At a charge of +1, with two unpaired electrons and 61% of the atoms' spin on one N, it has 1 Sb at 2.05 Å and 5 Na at 2.48 to 2.53 Å, where O had 1 Sb at 1.96 Å and 5 Na at 2.38 to 2.43 Å.", "In r²SCAN another spin lay about as low at a charge of +1. The hybrid wasn't run with that spin, so such a charge may be more stable than it seems here.", "HSE06 often makes so wide a gap too narrow, by a few tenths of an eV or, in the widest, by over 2 eV, so levels may lie further from one edge or both than is given, and one just inside the true gap may be missed."], "on_the_method": {"known_error": "Only two deep acceptors' levels were checked, which were 0.06 and 0.13 eV deeper than measured."}}, "run_times": {"this_property": ["Our DFT code, HSE06 single point with band energies (28 atoms, 3×3×3 k-mesh, bands at 2 k-points): 69 s on 16 vCPUs (AMD EPYC).", "Our DFT code, r²SCAN single point with band energies (28 atoms, 4×4×4 k-mesh, bands at 4 k-points): 17 s on 4 vCPUs (AMD EPYC).", "Our DFT code, r²SCAN DFPT Γ-point phonons, permittivity and Born charges with their ground state (28 atoms, 3×3×3 k-mesh, further k-points of its own for the field's response): 50 s on 16 vCPUs (AMD EPYC).", "pydefect, finite-size charge corrections, 20 runs: 2 to 3 s each on 4 vCPUs (AMD EPYC), summing to 49 s.", "Its runs, timed or not, include those on the perfect crystal, and the semilocal search for the defect's structures."]}}